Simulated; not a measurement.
{"material": "amorphous Hf₈₁Y₁₉ oxide", "family": "amorphous high-κ oxides", "design": {"base": "Hf", "second": "Y", "second_percent": 19, "third": null, "third_percent": 0, "fourth": null, "fourth_percent": 0, "nitrogen": 0}, "nominal_atomic_percent": {"Hf": 27.88, "O": 65.58, "Y": 6.54}, "method": "The learned potential PET-MAD-S 1.6 cooled 6 melts of about 99 atoms (starting temperature 4300 to 4500 K) at 97 to 290 K/ps, with its pressure corrected to DFT's, to 45% of their starting temperature, and then to 300 K in a few ps. r²SCAN+rVV10 then relaxed each glass's atoms and volume at 0 K. Springs kept the hot anions from pairing. So fast a quench leaves more disorder than a real glass has, and the composition may really crystallise or unmix. VASP then calculated the cells in r²SCAN+rVV10 at one k-point, without spin. A cell counts as relaxed if no force is over 0.15 eV/Å. A learned potential proposes how the ions follow a strain or a field, and directions in which it slides are pinned. That can leave one cell's modulus a fifth too high. The moduli are Voigt's averages, an upper bound. Neighbours are counted within 1.32 times the cation's usual distance to its three nearest anions, and their means are over the cations. The mean bond length averages each kind of bond's median. The formation energy is from the elements' crystals and molecules, whose runs had their own cutoff and k-meshes, with no correction. The electrons' responses are plain r²SCAN's. The spectrum is of independent electrons on a finer mesh, with the empty bands raised by HSE06's shift. Tauc's line is fitted where α is 30,000 to 200,000 per cm, and no gap is given where it ends well below the cells' lowest transitions. The index is at 633 nm, from ε∞ in a finite field, with that spectrum's dispersion.", "check_against_measurements": {"summary": "Against measurements on dense films and bulk glasses of oxides and oxynitrides, this method's mean error, and its root-mean-square error in a change, were: density 1% low and 5% (45 cases); Young's modulus 18% low and 21% (29 cases); index 1% high and 3% (34 cases); dielectric constant κ 3% low and 37% (76 cases); Tauc gap 13% low and 23% (31 cases, and 1 with no value). Over amorphous materials of all sorts, they were 1% high and 2% for 50 bond lengths, and 1% high and 13% for 53 coordination numbers. No formation energy or thermal conductivity was compared.", "properties": {"density": {"bar": "met", "least_change_taken_as_resolved": "12%"}, "Young's modulus": {"bar": "missed, with an error in a change of 21% (23% among films), against a bar of 11% and 64% for predicting no change", "least_change_taken_as_resolved": "26%"}, "refractive index": {"bar": "missed, with an error in a change of 4.1% among films, against a bar of 3.5% and 19% for predicting no change", "least_change_taken_as_resolved": "7%"}, "dielectric constant κ": {"bar": "missed, with an error in a change of 37% (45% among films), against a bar of 15% and 90% for predicting no change", "least_change_taken_as_resolved": "57%"}, "Tauc gap": {"bar": "missed, with an error in a change of 23%, against a bar of 9% and 39% for predicting no change", "least_change_taken_as_resolved": "26%"}, "mean bond length": {"bar": "missed, with an error in a change of 2.7% among films, against a bar of 2% and 22% for predicting no change", "least_change_taken_as_resolved": "4%"}, "mean coordination number": {"bar": "missed, with an error in a change of 13% (15% among films), against a bar of 10% and 69% for predicting no change", "least_change_taken_as_resolved": "17%"}}}, "density_g_per_cm3": {"mean": 8.682, "standard_error": 0.165, "cells": 6}, "youngs_modulus_gpa": {"mean": 141.584, "standard_error": 10.437, "cells": 6}, "refractive_index": {"mean": 2.068, "standard_error": 0.023, "cells": 4}, "static_dielectric_constant": {"mean": 18.82, "standard_error": 0.821, "cells": 4}, "tauc_gap_ev": {"mean": 5.48, "standard_error": 0.063, "cells": 4}, "mean_coordination": {"mean": 6.446, "standard_error": 0.122, "cells": 6}, "mean_bond_length_angstrom": {"mean": 2.146, "standard_error": 0.006, "cells": 6}, "formation_energy_ev_per_atom": {"mean": -3.762, "standard_error": 0.009, "cells": 6}, "reuss_lower_bound_on_youngs_modulus_gpa": 128.188, "neighbours": {"Hf": {"O": {"number": 6.325, "median_distance_angstrom": 2.099}}, "O": {"Hf": {"number": 2.699, "median_distance_angstrom": 2.099}, "Y": {"number": 0.681, "median_distance_angstrom": 2.329}}, "Y": {"O": {"number": 6.974, "median_distance_angstrom": 2.329}}}, "spectrum": {"note": "Near and below the gap it includes the defect states that so fast a quench leaves.", "photon_energy_ev": [4.5, 5.0, 5.5, 6.0, 6.5, 7.0, 7.5, 8.0, 8.5], "epsilon_2": [0.0, 0.0, 0.044, 0.357, 1.27, 2.609, 4.219, 5.153, 5.397]}, "notes_on_the_results": {"remarks": ["2 of the 6 melts showed Bragg peaks at first, and ended amorphous only when cooled again, faster.", "HSE06's highest filled and lowest empty levels at Γ, which may be a defect's, lie 5.50, 5.18, 5.41, 5.14 eV apart in the cells. It puts the six levels on each side of the gap 1.10 eV further apart, on average, than r²SCAN does.", "Tauc's line is fitted to the cells' mean r²SCAN spectrum of independent electrons, raised by that much, where α is 30,000 to 200,000 cm⁻¹. α first reaches 10,000 cm⁻¹ at 5.65 eV and 100,000 cm⁻¹ at 6.30 eV.", "The cells' own indices are 2.080, 2.076, 2.001, 2.113, and those cells' mean density is 8.651 g/cm³."]}, "run_times": ["melt and quench on the learned potential PET-MAD-S 1.6 (with VASP's single points, to correct its pressure), 6 runs (96 to 104 atoms): 6,153 to 17,915 s each on 4 vCPUs (AMD EPYC, Intel Xeon).", "r²SCAN+rVV10 relaxation in VASP, 6 runs (96 to 104 atoms): 357 to 714 s each on 16 vCPUs (AMD EPYC, Intel Xeon).", "r²SCAN response to a field in VASP, 4 runs (96 to 104 atoms): 1,044 to 2,310 s each on 16 vCPUs (AMD EPYC, Intel Xeon).", "r²SCAN+rVV10 force constants in VASP, 4 runs (96 to 104 atoms): 760 to 1,055 s each on 16 vCPUs (AMD EPYC).", "r²SCAN+rVV10 elastic constants in VASP, 6 runs (96 to 104 atoms): 759 to 1,821 s each on 16 vCPUs (AMD EPYC, Intel Xeon).", "HSE06 levels in VASP, 4 runs (96 to 104 atoms): 286 to 455 s each on 16 vCPUs (AMD EPYC, Intel Xeon).", "r²SCAN optical spectrum in VASP, 4 runs (96 to 104 atoms): 662 to 1,028 s each on 16 vCPUs (AMD EPYC, Intel Xeon)."]}